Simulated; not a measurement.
{"formula": "SrFeO2Cl", "space_group": "C2/m", "property": "magnetic ground state among collinear orders", "method": {"name": "r²SCAN+U (U = 2.5 eV on Fe)", "program": "dft", "known_error": "On oxides and halides with a U in our tests, it told rightly whether a magnet has a net moment or is an antiferromagnet in 158 of 184, missed measured ordered moments by 0.3 μB on average, and gave an order to 10 of 11 that really have none. Its competing phases and elements may have used any of our builds. Put on one zero, their energies agreed within 0.13 meV per atom in nine of ten, but about one magnetic run in fifty ended in another state."}, "notes": ["The moments are spins alone, and a site's is that within a sphere whose radius is about 0.4 of its atom's shortest bond.", "A label such as O1 counts that element's sites, in the structure's order.", "In our tests on oxides, the gap in r²SCAN with a U missed measured ones by 0.5 eV on average, and was about as often too wide as too narrow."], "caution": "Some of these results are doubtful; see the notes after them.", "values": {"magnetic_order": "antiferromagnetic", "kind_of_order_is_decided_in_this_method": true, "net_moment_μB_per_formula_unit": 0.0, "site_moments_μB": {"Fe": [3.81, -3.81], "O1": [0.12, -0.12], "O2": [0.05, -0.05]}, "list_of_orders": [{"order": "spins opposed in all of the Fe–Fe pairs at 2.82 Å, half at 2.99 Å, all at 3.93 Å, all at 7.31 Å and none at 9.17 Å", "energy_meV_per_magnetic_atom": -90}, {"order": "the ground state's order (spins opposed in all of the Fe–Fe pairs at 2.82 Å, half at 2.99 Å, all at 3.93 Å, none at 7.31 Å and all at 9.17 Å)", "energy_meV_per_magnetic_atom": -90}, {"order": "spins opposed in all of the Fe–Fe pairs at 2.82 Å, half at 2.99 Å, all at 3.93 Å, none at 7.31 Å and none at 9.17 Å", "energy_meV_per_magnetic_atom": -90}, {"order": "spins opposed in none of the Fe–Fe pairs at 2.82 Å, half at 2.99 Å, all at 3.93 Å, all at 7.31 Å and none at 9.17 Å", "energy_meV_per_magnetic_atom": -73}, {"order": "parallel spins", "energy_meV_per_magnetic_atom": 0}]}, "structure": {"cell": {"a": 10.057, "b": 3.934, "c": 9.341, "beta": 102.74}, "sites": [["Sr", "4i", 0.1053, 0, 0.2898], ["Fe", "4i", 0.3621, 0, 0.9981], ["O", "4i", 0.1828, 0, 0.0472], ["O", "4i", 0.4784, 0, 0.85], ["Cl", "4i", 0.1647, 0, 0.623]], "relaxed_in": "r²SCAN+U (U = 2.5 eV on Fe)", "starting_structure": "a calculated one, made by putting other elements into a structure from the Materials Project or the Crystallography Open Database and relaxing it with the learned potential PET-OMat"}, "ground_state": {"method": "r²SCAN+U", "program": "dft", "energy_above_hull_meV_per_atom": 19}, "notes_on_the_results": {"notes": ["By their coarse meshes of k-points, the list's energies can be several meV off.", "Spins are opposed in all of the Fe–Fe pairs at 2.77 Å and in half at 3.00 Å. The spins form (110) layers 1.0 to 2.6 Å apart, two up and two down. The pairs that O bridges at over 140° are Fe–O–Fe at 3.93 Å (149°), all opposed.", "This is the lowest state found from 14 collinear starts. The list's distances and energies, per Fe, are from rougher runs with fewer k-points, on the structure relaxed from parallel spins. With the two compared states relaxed and with the full k-points, this state lies 101 meV per Fe below parallel spins. The list leaves out further states, from −73 up."]}}